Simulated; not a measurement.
{"fragment": "SiF4", "formula": "SiF4", "face": "tetragonal WSi₂(112)", "about": "Part of a network of reactions for the thermal atomic layer deposition of WSi2 on itself. The slab was cut from the crystal at rev-vdW-DF2's lattice (a = 3.226, c = 7.858 Å), and is 8.4 Å thick, with its lowest 57% of atoms held and Si outermost. In rev-vdW-DF2 it had the lowest surface energy of 19 endings of 9 low-index faces that aren't polar, each in its smallest cell, at chemical potentials midway between those of the film's equilibria with its two neighbouring solids. In rev-vdW-DF2's tests of this slab with Cl, CO and an adatom, a finer k-mesh than the energies' moved an energy of adsorption by up to 0.005 eV (0.3%), a wider cell (where the site was the same) by 0.04 eV (2.4%), and more held layers by 0.09 eV (5.5%), where the percentages are of those energies' mean size. Its outer atoms shift off their symmetric places, in patterns that lie within 0.02 eV a cell of one another. The film is taken to be this form of the crystal, though it may grow in another, or be amorphous.", "method": "Plane-wave PAW DFT. rev-vdW-DF2 made the structures and vibrations, from starts that learned potentials proposed, and r²SCAN+rVV10, optB88-vdW and RPBE are single points on those structures. optB88-vdW is close kin to rev-vdW-DF2, so their agreement shows little, and RPBE has no dispersion, so it binds large fragments too weakly. A star marks what is adsorbed. Each fragment is alone in its cell on a clean face, where a film that grows is crowded and rough. Energies are electronic, with no zero-point energy unless they say so. The slab is W24Si60, with its lowest 48 atoms held, in a cell of 1.24 nm² by 27.5 Å, with a dipole correction. Its k-mesh is 2×2 shifted for structures and 3×3 for energies, which are extrapolated from a Gaussian smearing of 0.2 eV. Each energy had a search for lower electronic states. rev-vdW-DF2's also tested for a magnet, and the other methods have spin only where it found one. Free molecules and solids were relaxed in rev-vdW-DF2 too, in cells and meshes of their own, and each method has one cutoff for them and the slab. Atoms count as bonded within 1.22 times the sum of their covalent radii plus 0.1 Å, and hollows of different stacking aren't told apart. Wavenumbers are with the slab held still, so by the reduced mass the stretch of a bond to one of its atoms is too low, by up to about half where that atom is much the lighter.", "search": "The learned potential PET-MAD relaxed 112 starts, which were made by bringing the free molecule down onto the face, so a form that lies behind a barrier isn't among them. It then tried 96 changes to the lowest. Another learned potential relaxed 144 more starts. DFT relaxed 5 of the proposed structures.", "known_errors": ["Against 9 binding energies of H, O and small molecules on Ru, Rh and Ir, derived from measurements, the mean absolute error was 0.33 eV (29% of the mean size) in rev-vdW-DF2, 0.49 (43%) in r²SCAN+rVV10, 0.33 (29%) in optB88-vdW and 0.29 (25%) in RPBE. In rev-vdW-DF2, all of them were too strong. RPBE's error is mostly that of NH₃ and two alkanes, which it binds too weakly or not at all. In rev-vdW-DF2, 7 differences between them of over 0.2 eV (0.61 on average) were 25% off, and 100% had the right sign. So rev-vdW-DF2 missed our pass mark (0.2 eV and 25%, with differences under 50% off and 85% right in sign). Trends between faces are barely tested. No measured case had a halogen, a precursor or a large ligand, or was on Mo or a compound.", "A random 75 early fragments were searched again, about three times as hard and from another seed. In rev-vdW-DF2 that found a state over 0.1 eV lower (3% of a mean formation energy) in 6 of them, by at most 0.8 eV. The larger ones among them had had about 50 to 65 starts on PET-MAD, where later ones have 112."], "adsorption_energy_eV": {"reaction": "SiF4(g) → SiF4*", "rev-vdW-DF2": -0.21, "r²SCAN+rVV10": -0.26, "optB88-vdW": -0.29, "RPBE": 0.08, "range": "0.37 eV, 176% of their mean size (0.08 eV without RPBE)", "signs": "differ, but only by RPBE's"}, "formation_energy_eV": {"reaction": "4 HF(g) + SiH4(g) → SiF4* + 4 H2(g)", "rev-vdW-DF2": -5.37, "r²SCAN+rVV10": -5.8, "optB88-vdW": -5.64, "RPBE": -4.55, "range": "1.25 eV, 23% of their mean size (0.43 eV without RPBE)", "signs": "agree"}, "desorption": {"about": "Whole, by detailed balance with an ideal gas, assuming that every collision sticks with no barrier, on 15 sites a nm². It may react sooner. The adsorbate's atoms vibrate harmonically on a rigid slab, with imaginary modes and those under 50 cm⁻¹ raised to that, which understates the entropy of what is loosely bound.", "°C": [200, 300, 400], "rev-vdW-DF2_zero_point_change_on_adsorbing_eV": 0.02, "free_energy_of_adsorption_at_10_Pa_eV": {"rev-vdW-DF2": [0.86, 1.07, 1.27], "r²SCAN+rVV10": [0.81, 1.02, 1.22], "optB88-vdW": [0.79, 1.0, 1.2]}, "log10_rate_constant_per_s": {"rev-vdW-DF2": [13.1, 13.2, 13.4], "r²SCAN+rVV10": [12.5, 12.8, 13.0], "optB88-vdW": [12.3, 12.6, 12.8], "range": [0.8, 0.6, 0.6]}, "unbound_at_this_structure_or_too_weakly_bound_for_a_rate_in": ["RPBE"]}, "in_rev-vdW-DF2": {"bonded": "no bond to the slab", "bonds_to_the_slab_Å": "none, and the nearest contact is 3.34 Å", "own_bonds_Å": {"F1–Si2": 1.57, "Si2–F3": 1.57, "Si2–F4": 1.57, "Si2–F5": 1.57}, "bader_charge_e": -0.05, "bader_charges_e": {"F1": -0.85, "Si2": 3.31, "F3": -0.85, "F4": -0.84, "F5": -0.83}, "work_function_eV": {"clean": 4.63, "with_it": 4.61}, "largest_move_of_a_slab_atom_Å": 0.03, "wavenumbers_cm-1": "12 14 18 31 37 38 249 250 360 364 365 753 972 979 983", "poses_and_their_eV_above_it_on_the_structures_mesh": [["no bond to the slab", 0.0], ["no bond to the slab", 0.02]], "structure_Å": "F1 0.00 0.00 2.82; Si2 -0.14 -1.43 3.46; F3 -1.40 -2.16 2.86; F4 1.16 -2.27 3.17; F5 -0.33 -1.28 5.02"}, "run_times": ["a search for a fragment's poses with the learned potential PET-MAD (89 atoms): 946 s on 16 vCPUs (AMD EPYC).", "relaxations with a learned potential, and not DFT (89 atoms): 18 s on one shared H100.", "rev-vdW-DF2 relaxation of a slab, 6 runs (84 to 89 atoms): 26 to 205 s each on 16 vCPUs (AMD EPYC, Intel Xeon).", "rev-vdW-DF2 single point on a slab, with a search for lower electronic states, 3 runs (84 to 89 atoms): 15 to 298 s each on 16 vCPUs (AMD EPYC).", "r²SCAN+rVV10 single point on a slab, with a search for lower electronic states, 2 runs (84 to 89 atoms): 90 to 165 s each on 16 vCPUs (AMD EPYC).", "optB88-vdW single point on a slab, with a search for lower electronic states, 2 runs (84 to 89 atoms): 30 to 67 s each on 16 vCPUs (AMD EPYC).", "RPBE single point on a slab, with a search for lower electronic states, 2 runs (84 to 89 atoms): 39 to 42 s each on 16 vCPUs (AMD EPYC, Intel Xeon).", "rev-vdW-DF2 force constants of an adsorbate by finite differences in the DFT code (89 atoms): 456 s on 16 vCPUs (AMD EPYC)."]}